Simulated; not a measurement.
{"formula": "Ti3Ni3PdAs4", "space_group": "Pm", "property": "orbital make-up of the electronic states", "method": {"name": "r²SCAN, with Löwdin's projections of the states", "program": "our DFT code", "known_error": "In our tests on 61 crystals, our DFT code and VASP agreed within 0.05 eV on a centre and 1 point on a share nine times in ten, but another choice of orbitals often changes a share by 10 to 60% of itself, and typically moves a centre by 0.1 eV, or by 0.3 for an early metal's d and 0.7 for a metal's p."}, "notes": ["Our DFT code projects the states on free atoms' orbitals, made orthogonal by Löwdin's method, and our own script averages over energy, so counts and shares are approximate.", "A shell's centre is the mean energy of the middle 80% of its filled states, over all its element's atoms, and its marks are the means around their 10% and 90% points. Its count includes its share of the bonds, so a formally empty shell has one too.", "Energies are from the Fermi level, and states are counted down to −12 eV, or −17 for Ti 3d, As 4s and As 4p. A shell may have gaps between its marks, so its centre is a mean and needn't be a level. Weight in a distant band can pull a mark far out, and the centre too.", "Densities of states are of both spins, and are converged to about 5%, except beside narrow peaks and in dips. Those at the Fermi level are averaged over about 0.1 eV, so beside a steep edge they take in its tail.", "The rest of the states lies in shells that aren't named, such as most elements' outer s, or in no orbital, as between the atoms. Most metals' empty p shells aren't projected on, so their neighbours' counts and shares take in part of that weight."], "structure": {"cell": {"a": 6.22, "b": 3.706, "c": 7.162, "beta": 90.94}, "sites": [["Ti", "1a", 0, 0, 0], ["Ti", "1a", 0.4915, 0, 0.1372], ["Ti", "1b", 0.5594, 0.5, 0.5046], ["Ni", "1a", 0.4003, 0, 0.7562], ["Ni", "1a", 0.8974, 0, 0.3732], ["Ni", "1b", 0.1797, 0.5, 0.2564], ["Pd", "1b", 0.6673, 0.5, 0.8792], ["As", "1a", 0.2708, 0, 0.4467], ["As", "1a", 0.8098, 0, 0.682], ["As", "1b", 0.2655, 0.5, 0.9279], ["As", "1b", 0.7907, 0.5, 0.2063]], "relaxed_in": "r²SCAN", "starting_structure": "a calculated one from the Open Quantum Materials Database"}, "values": {"filled_shells": {"Ti 3d": {"electrons_per_atom": 3.0, "centre_eV": -2.31, "lower_mark_eV": -6.3, "upper_mark_eV": -0.5}, "Ni 3d": {"electrons_per_atom": 8.9, "centre_eV": -2.27, "lower_mark_eV": -4.2, "upper_mark_eV": -1.0}, "Pd 4d": {"electrons_per_atom": 9.1, "centre_eV": -4.3, "lower_mark_eV": -6.1, "upper_mark_eV": -2.0}, "As 4s": {"electrons_per_atom": 1.6, "centre_eV": -12.26, "lower_mark_eV": -13.2, "upper_mark_eV": -8.1}, "As 4p": {"electrons_per_atom": 3.9, "centre_eV": -4.43, "lower_mark_eV": -6.6, "upper_mark_eV": -1.4}}, "states_at_the_fermi_level_per_eV_per_atom": 0.21, "mean_states_per_eV_per_atom_in_ranges_from_the_fermi_level": {"−1.5 to 0 eV": 0.7, "−0.3 to 0 eV": 0.2, "0 to 0.3 eV": 0.58, "0 to 1.5 eV": 0.77}, "shares_at_the_fermi_level_percent": {"Ti 3d": 57, "Ni 3d": 23, "As 4p": 11, "Pd 4d": 4, "As 4s": 1, "the rest": 4}, "states_at_the_fermi_level_per_eV_per_atom_of_its_element": {"Ti 3d": 0.45, "Ni 3d": 0.18, "Pd 4d": 0.087, "As 4s": 0.005, "As 4p": 0.067}}, "ground_state": {"method": "r²SCAN", "program": "our DFT code", "energy_above_hull_meV_per_atom": 22, "magnetic_order": "none"}, "notes_on_the_results": {"notes": ["Within 1.5 eV of the Fermi level the density of states, per eV and atom and averaged over about 0.1 eV, is highest (1.07) at the lower end of that range. Within 1.5 eV of the Fermi level it is lowest (0.19) at −0.10 eV."]}, "run_times": {"this_property": ["Our DFT code, r²SCAN single point with density of states (11 atoms, 300 k-points, 1,782-point k-mesh for the density of states): 2.9 min on 16 vCPUs (Intel Xeon)."]}}